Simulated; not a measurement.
{"formula": "Li4Y3MnSe8", "space_group": "R-3m", "property": "magnetic ground state among collinear orders", "method": {"name": "r²SCAN", "program": "dft", "known_error": "On metals of V to Ni other than oxides and halides in our tests, it told rightly whether a magnet has a net moment or is an antiferromagnet in 82 of 96, made strong magnets' net moments 14% too large on average, and gave moments to 13 of 22 that have no magnetic order. Its competing phases and elements may have used any of our builds. Put on one zero, their energies agreed within 0.13 meV per atom in nine of ten, but about one magnetic run in fifty ended in another state."}, "notes": ["The moments are spins alone, and a site's is that within a sphere whose radius is about 0.4 of its atom's shortest bond.", "A label such as Se2 counts that element's sites, in the structure's order.", "The polarisation is averaged over about 0.1 eV.", "Without a U, r²SCAN can turn an insulating sulfide or selenide with moments into a metal, as r²SCAN did GaV₄S₈ in our tests, though most such metals had no gap in HSE06 either.", "r²SCAN can give a metal moments that are too large, or that the real one lacks, and can choose the wrong order."], "caution": "Some of these results are doubtful; see the notes after them.", "structure": {"cell": {"a": 7.978, "c": 19.315}, "sites": [["Li", "3a", 0, 0, 0], ["Li", "9e", 0.5, 0, 0], ["Y", "9d", 0.5, 0, 0.5], ["Mn", "3b", 0, 0, 0.5], ["Se", "6c", 0, 0, 0.2515], ["Se", "18h", 0.158, 0.842, 0.5823]], "relaxed_in": "r²SCAN", "starting_structure": "a calculated one from the Alexandria database"}, "values": {"magnetic_order": "ferromagnetic", "kind_of_order_is_decided_in_this_method": true, "net_moment_μB_per_formula_unit": 4.0, "magnetisation_T": 0.13, "site_moments_μB": {"Mn": 4.12, "Se2": -0.05}, "spin_polarisation_at_fermi_level_percent": 100, "whole_band_gap_of_the_insulating_spin_eV": 1.84, "list_of_orders": [{"order": "parallel spins", "energy_meV_per_magnetic_atom": 0}, {"order": "spins opposed in 1/6 of the Mn–Mn pairs at 7.92 Å", "energy_meV_per_magnetic_atom": 23}, {"order": "spins opposed in 1/3 of the Mn–Mn pairs at 7.92 Å", "energy_meV_per_magnetic_atom": 46}, {"order": "spins opposed in all of the Mn–Mn pairs at 7.92 Å", "energy_meV_per_magnetic_atom": 49}]}, "ground_state": {"method": "r²SCAN", "program": "dft", "energy_above_hull_meV_per_atom": 36}, "notes_on_the_results": {"notes": ["By their coarse meshes of k-points, the list's energies can be several meV off.", "This is the lowest state found from seven collinear starts. The list's distances and energies, per Mn, are from rougher runs with fewer k-points, on the structure relaxed from parallel spins. With the two compared states relaxed and with the full k-points, the best other state of short period (spins opposed in 1/3 of the pairs at 7.92 Å) lies 41 meV per Mn higher. An order that turns over less often, as with two layers up and two down, or unevenly, as with one spin in four, lies closer to parallel spins, at +17.8 meV per Mn with the full k-points, but isn't counted as the best other state. The list leaves out further states, from +89 up.", "The Mn ions lie on a symmetry axis and, by a rough count from the net moment, may have their d level partly filled. Uniform strains that split it led to no clearly lower state, but no run started from a Jahn–Teller distortion that alternates from ion to ion. So r²SCAN could have missed a gap that needs such a distortion, or an order of the orbitals or charges.", "The ground state's Fermi level lies about 0.5 eV below a gap of about 1.1 eV, with 1 hole between them for every 16 atoms. It is a half-metal, with its gap in the minority spin."]}}